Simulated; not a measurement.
{"material": "amorphous Hf₈₈Mg₁₂ oxide", "family": "amorphous high-κ oxides", "design": {"base": "Hf", "second": "Mg", "second_percent": 12, "third": null, "third_percent": 0, "fourth": null, "fourth_percent": 0, "nitrogen": 0}, "nominal_atomic_percent": {"Hf": 30.56, "Mg": 4.17, "O": 65.28}, "method": "One cell of this glass, which learned potentials quenched from the melt and DFT then relaxed. One cell's values scatter about the glass's. Springs kept the hot anions from pairing. So fast a quench leaves more disorder than a real glass has, and the composition may really crystallise or unmix. VASP then calculated the cells in r²SCAN+rVV10 at one k-point, without spin. A cell counts as relaxed if no force is over 0.15 eV/Å. A learned potential proposes how the ions follow a strain or a field, and directions in which it slides are pinned. That can leave one cell's modulus a fifth too high. The moduli are Voigt's averages, an upper bound. Neighbours are counted within 1.32 times the cation's usual distance to its three nearest anions, and their means are over the cations. The mean bond length averages each kind of bond's median. The formation energy is from the elements' crystals and molecules, whose runs had their own cutoff and k-meshes, with no correction. The electrons' responses are plain r²SCAN's. The spectrum is of independent electrons on a finer mesh, with the empty bands raised by HSE06's shift. Tauc's line is fitted where α is 30,000 to 200,000 per cm, and no gap is given where it ends well below the cells' lowest transitions. The index is at 633 nm, from ε∞ in a finite field, with that spectrum's dispersion.", "check_against_measurements": {"summary": "Against measurements on dense films and bulk glasses of oxides and oxynitrides, this method's mean error, and its root-mean-square error in a change, were: density 1% low and 5% (45 cases); Young's modulus 18% low and 21% (29 cases); index 1% high and 3% (34 cases); dielectric constant κ 3% low and 37% (76 cases); Tauc gap 13% low and 23% (31 cases, and 1 with no value). Over amorphous materials of all sorts, they were 1% high and 2% for 50 bond lengths, and 1% high and 13% for 53 coordination numbers. No formation energy or thermal conductivity was compared.", "properties": {"density": {"bar": "met", "least_change_taken_as_resolved": "12%"}, "Young's modulus": {"bar": "missed, with an error in a change of 21% (23% among films), against a bar of 11% and 64% for predicting no change", "least_change_taken_as_resolved": "26%"}, "refractive index": {"bar": "missed, with an error in a change of 4.1% among films, against a bar of 3.5% and 19% for predicting no change", "least_change_taken_as_resolved": "7%"}, "dielectric constant κ": {"bar": "missed, with an error in a change of 37% (45% among films), against a bar of 15% and 90% for predicting no change", "least_change_taken_as_resolved": "57%"}, "Tauc gap": {"bar": "missed, with an error in a change of 23%, against a bar of 9% and 39% for predicting no change", "least_change_taken_as_resolved": "26%"}, "mean bond length": {"bar": "missed, with an error in a change of 2.7% among films, against a bar of 2% and 22% for predicting no change", "least_change_taken_as_resolved": "4%"}, "mean coordination number": {"bar": "missed, with an error in a change of 13% (15% among films), against a bar of 10% and 69% for predicting no change", "least_change_taken_as_resolved": "17%"}}}, "atoms_in_the_cell": {"Hf": 30, "Mg": 5, "O": 65}, "density_g_per_cm3": 8.864, "youngs_modulus_gpa": 130.518, "mean_coordination": 6.057, "mean_bond_length_angstrom": 2.098, "formation_energy_ev_per_atom": -3.646, "bulk_modulus_gpa": 136.813, "shear_modulus_gpa": 48.664, "failures": [], "structure_from_the_learned_potential": {"cubic_cell_side_angstrom": 10.704, "positions_angstrom": {"Hf": [[8.53, 9.554, 5.159], [5.446, 9.817, 1.972], [8.07, 6.851, 7.131], [9.703, 9.328, 1.202], [0.793, 1.318, 8.894], [1.921, 7.774, 2.722], [4.705, 10.245, 9.625], [5.835, 7.739, 4.739], [2.756, 5.355, 5.049], [4.194, 7.713, 7.131], [10.51, 2.183, 1.122], [10.271, 3.841, 3.873], [5.269, 4.998, 2.21], [2.971, 5.143, 8.939], [8.566, 4.038, 10.111], [6.568, 3.94, 7.807], [0.39, 0.221, 3.653], [1.527, 8.349, 9.164], [8.384, 7.102, 2.913], [6.011, 0.194, 6.811], [6.981, 2.109, 2.561], [9.094, 9.881, 8.391], [3.963, 2.052, 3.98], [0.035, 6.139, 0.438], [0.005, 4.541, 7.526], [8.8, 2.035, 6.291], [7.044, 7.139, 10.435], [4.031, 2.457, 0.377], [3.361, 2.41, 7.287], [2.69, 10.16, 5.863]], "Mg": [[2.149, 4.522, 1.994], [7.545, 1.107, 10.321], [2.454, 10.317, 1.071], [7.244, 4.514, 4.522], [0.538, 7.752, 6.005]], "O": [[4.044, 1.572, 9.129], [0.417, 9.949, 8.686], [4.098, 8.85, 5.233], [7.021, 2.894, 9.499], [6.535, 9.811, 5.165], [9.807, 0.499, 1.991], [8.775, 3.649, 7.699], [6.691, 2.211, 6.646], [6.91, 0.479, 1.365], [10.013, 6.184, 6.715], [9.597, 0.605, 4.932], [1.747, 7.079, 4.574], [7.08, 5.209, 6.312], [3.326, 3.363, 5.447], [4.093, 6.75, 8.82], [4.307, 1.053, 5.977], [9.018, 10.473, 10.296], [4.51, 4.003, 7.993], [2.141, 8.345, 7.19], [3.216, 2.756, 2.235], [1.418, 1.202, 0.198], [3.14, 4.205, 0.009], [0.954, 9.534, 5.074], [10.33, 7.228, 2.19], [5.704, 3.425, 3.67], [6.424, 8.449, 2.968], [4.39, 9.751, 7.663], [6.457, 6.021, 3.443], [1.868, 6.413, 1.337], [4.213, 0.444, 0.76], [2.033, 0.853, 7.264], [3.621, 5.544, 3.079], [6.502, 0.126, 8.84], [10.081, 2.553, 9.887], [0.459, 2.192, 3.112], [8.085, 8.094, 8.828], [8.042, 0.057, 6.827], [9.877, 1.177, 7.776], [8.072, 8.175, 1.1], [1.328, 4.624, 3.851], [5.691, 8.907, 0.058], [8.245, 2.736, 4.193], [7.319, 5.601, 8.9], [1.479, 6.346, 9.487], [10.432, 3.328, 5.82], [9.485, 8.631, 6.704], [6.21, 7.836, 6.866], [4.448, 6.355, 5.629], [10.112, 5.123, 9.386], [1.993, 5.344, 6.981], [5.71, 3.139, 1.172], [0.196, 4.212, 1.395], [3.544, 8.941, 2.279], [7.938, 7.5, 4.987], [5.399, 0.83, 3.291], [0.988, 9.542, 2.131], [2.858, 9.377, 10.075], [8.513, 5.756, 0.632], [9.193, 9.102, 3.324], [8.955, 5.304, 3.668], [8.449, 2.792, 1.182], [5.665, 6.064, 0.635], [2.433, 0.663, 4.154], [10.664, 8.149, 10.482], [1.697, 3.207, 8.33]]}}, "structure_relaxed_by_dft": {"cubic_cell_side_angstrom": 10.687, "positions_angstrom": {"Hf": [[8.534, 9.531, 5.157], [5.455, 9.786, 1.967], [8.059, 6.834, 7.131], [9.686, 9.315, 1.203], [0.799, 1.318, 8.878], [1.926, 7.749, 2.718], [4.688, 10.231, 9.607], [5.838, 7.707, 4.738], [2.746, 5.347, 5.046], [4.185, 7.699, 7.115], [10.511, 2.185, 1.114], [10.248, 3.828, 3.868], [5.237, 4.982, 2.209], [2.968, 5.145, 8.931], [8.538, 4.031, 10.119], [6.561, 3.929, 7.792], [0.396, 0.218, 3.643], [1.524, 8.33, 9.154], [8.369, 7.092, 2.902], [5.998, 0.178, 6.79], [6.964, 2.093, 2.546], [9.09, 9.873, 8.374], [3.968, 2.042, 3.982], [0.022, 6.132, 0.426], [10.684, 4.521, 7.523], [8.782, 2.028, 6.276], [7.024, 7.142, 10.411], [3.982, 2.443, 0.376], [3.353, 2.416, 7.267], [2.685, 10.139, 5.857]], "Mg": [[2.134, 4.53, 1.993], [7.524, 1.097, 10.293], [2.469, 10.297, 1.082], [7.234, 4.509, 4.506], [0.535, 7.736, 6.0]], "O": [[4.025, 1.564, 9.112], [0.433, 9.946, 8.7], [4.101, 8.834, 5.229], [7.006, 2.881, 9.483], [6.537, 9.781, 5.153], [9.81, 0.506, 1.981], [8.752, 3.637, 7.681], [6.673, 2.201, 6.633], [6.924, 0.461, 1.357], [10.002, 6.167, 6.703], [9.581, 0.604, 4.92], [1.74, 7.071, 4.578], [7.073, 5.203, 6.297], [3.317, 3.36, 5.43], [4.071, 6.771, 8.829], [4.3, 1.052, 5.965], [9.018, 10.474, 10.275], [4.503, 3.999, 7.984], [2.136, 8.345, 7.182], [3.212, 2.769, 2.254], [1.476, 1.239, 0.204], [3.122, 4.208, 0.017], [0.939, 9.511, 5.063], [10.318, 7.231, 2.183], [5.695, 3.418, 3.66], [6.431, 8.426, 2.972], [4.367, 9.74, 7.643], [6.439, 6.004, 3.435], [1.861, 6.412, 1.309], [4.232, 0.439, 0.764], [2.028, 0.858, 7.241], [3.597, 5.581, 3.072], [6.487, 0.121, 8.822], [10.07, 2.551, 9.863], [0.465, 2.192, 3.103], [8.07, 8.087, 8.819], [8.028, 0.051, 6.816], [9.873, 1.169, 7.752], [8.052, 8.17, 1.097], [1.318, 4.625, 3.85], [5.686, 8.882, 0.051], [8.232, 2.733, 4.196], [7.297, 5.593, 8.887], [1.45, 6.319, 9.451], [10.418, 3.321, 5.817], [9.491, 8.619, 6.716], [6.206, 7.832, 6.87], [4.443, 6.342, 5.623], [10.066, 5.118, 9.37], [2.002, 5.346, 6.974], [5.683, 3.111, 1.166], [0.189, 4.211, 1.388], [3.553, 8.931, 2.28], [7.94, 7.482, 4.992], [5.403, 0.817, 3.284], [0.994, 9.521, 2.119], [2.856, 9.355, 10.071], [8.494, 5.76, 0.642], [9.177, 9.096, 3.311], [8.936, 5.296, 3.652], [8.444, 2.797, 1.194], [5.664, 6.037, 0.637], [2.438, 0.653, 4.139], [10.634, 8.134, 10.455], [1.688, 3.213, 8.309]]}}, "run_times": ["melt and quench on the learned potential PET-MAD-S 1.6 (with VASP's single points, to correct its pressure), 6 runs (98 to 101 atoms): 4,828 to 11,473 s each on 4 vCPUs (AMD EPYC).", "r²SCAN+rVV10 relaxation in VASP, 6 runs (98 to 101 atoms): 260 to 1,437 s each on 16 vCPUs (AMD EPYC, Intel Xeon).", "r²SCAN response to a field in VASP, 4 runs (98 to 101 atoms): 741 to 1,933 s each on 16 vCPUs (AMD EPYC, Intel Xeon).", "r²SCAN+rVV10 force constants in VASP, 4 runs (98 to 101 atoms): 508 to 919 s each on 16 vCPUs (AMD EPYC).", "r²SCAN+rVV10 elastic constants in VASP, 6 runs (98 to 101 atoms): 874 to 1,137 s each on 16 vCPUs (AMD EPYC, Intel Xeon).", "HSE06 levels in VASP, 4 runs (98 to 101 atoms): 220 to 315 s each on 16 vCPUs (AMD EPYC).", "r²SCAN optical spectrum in VASP, 4 runs (98 to 101 atoms): 476 to 758 s each on 16 vCPUs (AMD EPYC)."]}